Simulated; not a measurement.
{"formula": "DyNiGa2", "space_group": "Cmcm", "property": "Bader charges", "method": {"name": "r²SCAN, with Bader's analysis of the density", "program": "our DFT code", "known_error": "In our tests on ten compounds of lanthanides with 4f in the core, our DFT code's charge on the lanthanide was 0.03 to 0.08 e higher than VASP's, and no other element's differed by more."}, "notes": ["A Bader charge is not an oxidation state: in a salt it's usually smaller, and in an alloy it also counts how the atoms share the space.", "Our own script averages the atoms' charges, and gives any maximum of the density on a bond between two like atoms of a non-metal or metalloid to those atoms.", "Electrons between the atoms, as in an electride, count as an atom's unless the density has a maximum there.", "The remaining notes are on the crystal's structure and ground state.", "Dy is calculated as trivalent, with its 4f electrons held in the core, so their moment and levels are left out. Its PAW file is pslibrary's, regenerated with an added f projector that was set by agreement with VASP."], "values": {"mean_charges_e": {"Dy": 1.51, "Ni": -0.84, "Ga": -0.34}, "mean_basin_volumes_Å3": {"Dy": 16.6, "Ni": 15.7, "Ga": 17.8}}, "structure": {"cell": {"a": 4.071, "b": 10.095, "c": 6.603}, "sites": [["Dy", "4c", 0, 0.0699, 0.25], ["Ni", "4c", 0, 0.7888, 0.25], ["Ga", "8f", 0, 0.3526, 0.0546]], "relaxed_in": "r²SCAN", "starting_structure": "a calculated one from the Materials Project"}, "ground_state": {"method": "r²SCAN", "program": "our DFT code", "energy_above_hull_meV_per_atom": 0, "magnetic_order_without_4f_moments": "none"}, "run_times": {"this_property": ["Our DFT code, r²SCAN single point with Bader charges (8 atoms, 640 k-points): 42 s on 4 vCPUs (AMD EPYC)."]}}